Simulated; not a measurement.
{"layers_of": "Cp", "formula": "C5H5", "series": "Only the coverage changes.", "abbreviations": {"Cp": "cyclopentadienyl, C5H5"}, "face": "TiN(100)", "about": "Part of a network of reactions for the thermal atomic layer deposition of TiN on itself. The slab was cut from the crystal at rev-vdW-DF2's lattice (a = 4.230 Å), and is 6.4 Å thick, with its lowest 50% of atoms held and N and Ti outermost. In rev-vdW-DF2 it had the lowest surface energy of 6 endings with the film's own formula, of 6 low-index faces that aren't polar, each in its smallest cell. In rev-vdW-DF2's tests of this slab with Cl, CO and an adatom, a finer k-mesh than the energies' moved an energy of adsorption by up to 0.03 eV (1.4%), a wider cell (where the site was the same) by 0.010 eV (0.5%), and more held layers by 0.12 eV (6.2%), where the percentages are of those energies' mean size. Its low work function can bring the program's warning of density in the vacuum, but 7.5 Å more vacuum moved the energies of NH₃, NH₂ and Br by under 0.001 eV (0.1% of their binding). Vibrations are taken on a rigid slab, so by the reduced mass the stretch of a bond to one of its N, other than H's, can be a quarter or more too low.", "method": "Plane-wave PAW DFT in our DFT code. rev-vdW-DF2 made the structures and vibrations, from starts that learned potentials proposed, and r²SCAN+rVV10, optB88-vdW and RPBE are single points on those structures. optB88-vdW is close kin to rev-vdW-DF2, so their agreement shows little. RPBE has no dispersion, so it binds large fragments too weakly, to the slab and to each other. A star marks what is adsorbed. Energies are electronic, with no zero-point energy unless they say so. PET-MAD ran with D3 dispersion. The slab is Ti48N48, with its lowest 48 atoms held, in a cell of 1.07 nm² by 25 Å, with a dipole correction. Its k-mesh is 2×2 shifted for structures and 3×3 for energies, which are extrapolated from a Gaussian smearing of 0.2 eV. Each energy had a search for lower electronic states. rev-vdW-DF2's also tested for a magnet, and the other methods have spin only where it found one. Each layer is the lowest that was found with every copy whole and touching the slab, and with no atom of the slab over about 1.8 Å from its site. It has to repeat with the cell, so an order that doesn't fit is missed. Copies may not come within bonding distance, of about 1.25 single bonds, except by metal, Si or B atoms, or as bare P. Nothing here tests a layer against breaking up, or against a compound of the film. The cell holds only a few copies, and some counts can't pack evenly in it. So where the binding jumps, and by how much, depends on the cell as well as on the ligand. ", "known_errors": ["Against 9 binding energies of H, O and small molecules on Ru, Rh and Ir, derived from measurements, the mean absolute error was 0.33 eV (29% of the mean size) in rev-vdW-DF2, 0.49 (43%) in r²SCAN+rVV10, 0.33 (29%) in optB88-vdW and 0.29 (25%) in RPBE. In rev-vdW-DF2, all of them were too strong. RPBE's error is mostly that of NH₃ and two alkanes, which it binds too weakly or not at all. In rev-vdW-DF2, 7 differences between them of over 0.2 eV (0.61 on average) were 25% off, and 100% had the right sign. So rev-vdW-DF2 missed our pass mark (0.2 eV and 25%, with differences under 50% off and 85% right in sign). Trends between faces are barely tested. No measured case had a halogen, a precursor or a large ligand, or was on Mo or a compound.", "Against the 7 densest layers seen in vacuum on Ru and Rh, the mean absolute error was 0.10 of a layer (17% of the mean size) in rev-vdW-DF2, 0.14 (23%) in r²SCAN+rVV10, 0.10 (17%) in optB88-vdW and 0.08 (14%) in RPBE. Ours end where one more molecule binds by under 30 kT, partly at assumed temperatures, and Cl's and Br's were 56% and 31% too dense in rev-vdW-DF2, though slow sticking may limit the measured ones. Against 2 measured falls of binding with coverage on Ru, the mean absolute error was 0.18 eV (41% of the mean size) in rev-vdW-DF2, 0.15 (34%) in r²SCAN+rVV10, 0.18 (40%) in optB88-vdW and 0.07 (16%) in RPBE. So rev-vdW-DF2 met our pass mark (20% in the layers, and 0.2 eV and 50% in the falls). No measured case was of a large ligand, or on Mo or a compound.", "For 42 random fragments and faces, a search twice as long from another seed differed by 0.010 eV a copy on average over 216 counts (4% of their mean change with coverage), and 0.24 at worst, where no atom of the slab had moved by over 0.8 Å. Where one had, it was 0.037 eV a copy on average over 69 counts (11% of their mean change with coverage), and 0.23 at worst.", "In 54 random cases with no spin in the narrower cells, VASP's r²SCAN+rVV10 gave the changes in a copy's mean energy with coverage within 0.011 eV of this program's on average (2.4% of their mean size), and 0.05 eV at worst."], "search": "At each count the learned potential PET-MAD began 64 to 96 relaxations, of ordered and random arrangements and of changes to the lowest. Another learned potential also ranked the lowest, with short anneals. DFT relaxed up to 5 of each count, and a lower one may exist.", "reaction": "5 CH4(g) → (Cp)* + 7.5 H2(g)", "how_to_read": "A further copy's energy is the mean for those added since the row before. Structures have z from the clean slab's highest atom, and leave out H. Distances between copies leave out H.", "clean_face_in_rev-vdW-DF2": {"sides_Å": [[10.78, 0.0], [-4.15, 9.96]], "repeats_of_its_smallest_cell": 12, "work_function_eV": 3.17, "highest_atoms_Å": "Ti 2.91 7.05 -2.17; Ti 5.40 5.39 -2.17; Ti 7.89 3.73 -2.17; Ti -1.24 6.22 -2.17; Ti 1.25 4.56 -2.17; Ti 3.74 2.90 -2.17; Ti 6.23 1.24 -2.17; Ti 4.57 9.54 -2.17; Ti -0.40 2.08 -2.17; Ti 2.08 0.42 -2.17; Ti 0.42 8.71 -2.17; Ti 7.06 7.88 -2.17; N 2.50 9.13 -2.15; N 4.99 7.47 -2.14; N 7.48 5.81 -2.15; N -1.65 8.30 -2.14; N 0.84 6.64 -2.14; N 3.33 4.98 -2.15; N 5.82 3.32 -2.14; N 8.31 1.66 -2.14; N -0.82 4.15 -2.15; N 1.67 2.49 -2.15; N 4.16 0.83 -2.15; N 0.01 0.00 -2.14; Ti 2.50 9.13 -0.15; Ti 4.99 7.47 -0.15; Ti 7.48 5.81 -0.15; Ti -1.65 8.30 -0.15; Ti 0.84 6.64 -0.15; Ti 3.33 4.98 -0.15; Ti 5.82 3.32 -0.15; Ti 8.31 1.66 -0.15; Ti -0.82 4.15 -0.15; Ti 1.67 2.49 -0.15; Ti 4.16 0.83 -0.15; Ti 0.01 0.00 -0.15; N 2.91 7.05 0.00; N 5.40 5.39 0.00; N 7.89 3.73 0.00; N -1.23 6.22 0.00; N 1.25 4.56 0.00; N 3.74 2.90 0.00; N 6.23 1.24 0.00; N 4.57 9.54 0.00; N -0.41 2.07 0.00; N 2.08 0.41 0.00; N 0.42 8.71 0.00; N 7.06 7.88 0.00"}, "layers": [{"copies": 1, "per_nm²": 0.9, "each_further_copy_eV": {"rev-vdW-DF2": 4.79, "r²SCAN+rVV10": 5.31, "optB88-vdW": 4.64, "RPBE": 6.36, "range": "1.72 eV, 33% of their mean size (0.67 eV without RPBE)", "signs": "agree"}, "in_rev-vdW-DF2": {"copies_by_their_bonds": {"C to 1 Ti": 1}, "bonds_to_the_slab_Å": {"C–Ti": "2.67"}, "mean_bader_charge_e": -0.58, "work_function_eV": 3.63, "largest_move_of_a_slab_atom_Å": 0.17, "structure_Å": "C 6.87 2.22 2.61; C 5.46 2.14 2.55; C 5.09 0.77 2.45; C 6.29 0.00 2.44; C 7.39 0.90 2.54"}}, {"copies": 2, "per_nm²": 1.9, "each_further_copy_eV": {"rev-vdW-DF2": 4.73, "r²SCAN+rVV10": 5.27, "optB88-vdW": 4.56, "RPBE": 6.45, "range": "1.89 eV, 36% of their mean size (0.71 eV without RPBE)", "signs": "agree"}, "mean_of_all_copies_eV": {"rev-vdW-DF2": 4.76, "r²SCAN+rVV10": 5.29, "optB88-vdW": 4.6, "RPBE": 6.41}, "in_rev-vdW-DF2": {"copies_by_their_bonds": {"C to 1 Ti": 1, "no bond to the slab": 1}, "bonds_to_the_slab_Å": {"C–Ti": "2.64"}, "to_the_nearest_other_copy_Å": "3.94", "mean_bader_charge_e": -0.56, "work_function_eV": 3.99, "largest_move_of_a_slab_atom_Å": 0.17, "structure_Å": "C 0.10 7.59 2.53; C 1.39 8.18 2.62; C 1.24 9.58 2.57; C -0.15 9.87 2.44; C -0.85 8.63 2.42; C 5.00 4.24 2.55; C 4.19 5.40 2.46; C 5.06 6.54 2.44; C 6.40 6.06 2.52; C 6.36 4.65 2.59"}}, {"copies": 3, "per_nm²": 2.8, "each_further_copy_eV": {"rev-vdW-DF2": 4.68, "r²SCAN+rVV10": 5.23, "optB88-vdW": 4.49, "RPBE": 6.57, "range": "2.08 eV, 40% of their mean size (0.74 eV without RPBE)", "signs": "agree"}, "mean_of_all_copies_eV": {"rev-vdW-DF2": 4.73, "r²SCAN+rVV10": 5.27, "optB88-vdW": 4.57, "RPBE": 6.46}, "in_rev-vdW-DF2": {"copies_by_their_bonds": {"C to 1 Ti": 2, "no bond to the slab": 1}, "bonds_to_the_slab_Å": {"C–Ti": "2.67"}, "to_the_nearest_other_copy_Å": "3.87 to 3.88", "mean_bader_charge_e": -0.55, "work_function_eV": 4.28, "largest_move_of_a_slab_atom_Å": 0.17, "structure_Å": "C 2.44 1.56 2.54; C 1.11 1.06 2.60; C 1.16 -0.35 2.54; C 2.53 -0.74 2.43; C 3.32 0.45 2.44; C 8.33 2.58 2.43; C 9.13 3.77 2.44; C 8.25 4.88 2.54; C 6.92 4.38 2.60; C 6.97 2.97 2.54; C 4.15 7.08 2.43; C 3.27 8.19 2.54; C 1.94 7.70 2.61; C 2.00 6.28 2.54; C 3.36 5.89 2.43"}}, {"copies": 4, "per_nm²": 3.7, "each_further_copy_eV": {"rev-vdW-DF2": 6.33, "r²SCAN+rVV10": 6.82, "optB88-vdW": 6.14, "RPBE": 8.48, "range": "2.34 eV, 34% of their mean size (0.68 eV without RPBE)", "signs": "agree"}, "mean_of_all_copies_eV": {"rev-vdW-DF2": 5.13, "r²SCAN+rVV10": 5.66, "optB88-vdW": 4.96, "RPBE": 6.96}, "in_rev-vdW-DF2": {"copies_by_their_bonds": {"C to 1 Ti (×2)": 4}, "bonds_to_the_slab_Å": {"C–Ti": "2.48 to 2.63"}, "to_the_nearest_other_copy_Å": "3.17 to 3.18", "mean_bader_charge_e": -0.52, "work_function_eV": 4.69, "largest_move_of_a_slab_atom_Å": 0.18, "structure_Å": "C 7.13 3.08 2.63; C 6.67 4.41 2.57; C 7.79 5.26 2.35; C 8.96 4.43 2.33; C 8.54 3.09 2.51; C -0.35 8.06 2.63; C -0.80 9.40 2.56; C 0.32 10.24 2.35; C 1.48 9.41 2.34; C 1.06 8.07 2.51; C 1.46 4.82 3.48; C 2.77 5.05 3.01; C 3.21 3.89 2.35; C 2.15 2.91 2.40; C 1.10 3.50 3.14; C 6.10 10.01 2.99; C 6.53 8.84 2.35; C 5.46 7.87 2.40; C 4.41 8.48 3.13; C 4.77 9.80 3.46"}}, {"copies": 5, "per_nm²": 4.7, "each_further_copy_eV": {"rev-vdW-DF2": 8.43, "r²SCAN+rVV10": 9.18, "optB88-vdW": 8.21, "RPBE": 9.88, "range": "1.67 eV, 19% of their mean size (0.97 eV without RPBE)", "signs": "agree"}, "mean_of_all_copies_eV": {"rev-vdW-DF2": 5.79, "r²SCAN+rVV10": 6.36, "optB88-vdW": 5.61, "RPBE": 7.55}, "in_rev-vdW-DF2": {"copies_by_their_bonds": {"C to 1 Ti": 3, "C to 1 Ti (×2)": 2}, "bonds_to_the_slab_Å": {"C–Ti": "2.27 to 2.62"}, "to_the_nearest_other_copy_Å": "2.95 to 3.20", "mean_bader_charge_e": -0.47, "work_function_eV": 4.88, "largest_move_of_a_slab_atom_Å": 0.22, "structure_Å": "C 10.79 0.99 2.41; C 9.40 1.30 2.49; C 9.26 2.71 2.45; C 10.55 3.28 2.32; C 11.50 2.22 2.31; C 0.15 5.80 4.19; C -1.10 6.35 3.74; C -0.83 7.17 2.66; C 0.58 7.09 2.32; C 1.15 6.25 3.35; C 6.41 7.17 2.99; C 5.96 6.67 4.19; C 4.58 7.02 4.34; C 4.18 7.74 3.23; C 5.30 7.82 2.31; C 5.59 4.08 2.36; C 5.72 3.24 3.50; C 4.47 3.13 4.12; C 3.55 3.92 3.41; C 4.20 4.56 2.34; C 0.21 10.67 2.30; C 1.53 10.32 2.81; C 1.38 9.65 4.02; C -0.01 9.55 4.31; C -0.72 10.17 3.29"}}, {"copies": 6, "per_nm²": 5.6, "each_further_copy_eV": {"rev-vdW-DF2": 8.55, "r²SCAN+rVV10": 9.41, "optB88-vdW": 8.32, "RPBE": 10.47, "range": "2.15 eV, 23% of their mean size (1.09 eV without RPBE)", "signs": "agree"}, "mean_of_all_copies_eV": {"rev-vdW-DF2": 6.25, "r²SCAN+rVV10": 6.87, "optB88-vdW": 6.06, "RPBE": 8.03}, "in_rev-vdW-DF2": {"copies_by_their_bonds": {"C to 1 Ti": 6}, "bonds_to_the_slab_Å": {"C–Ti": "2.28 to 2.37"}, "to_the_nearest_other_copy_Å": "2.78 to 2.86", "mean_bader_charge_e": -0.37, "work_function_eV": 4.53, "largest_move_of_a_slab_atom_Å": 0.19, "structure_Å": "C 2.56 4.02 2.66; C 3.14 3.68 3.89; C 2.47 2.54 4.40; C 1.54 2.12 3.45; C 1.58 3.02 2.31; C 0.66 6.85 2.35; C 1.53 7.90 2.82; C 2.04 7.54 4.07; C 1.48 6.30 4.44; C 0.64 5.87 3.41; C 8.13 1.88 2.35; C 9.00 2.93 2.82; C 9.51 2.56 4.07; C 8.94 1.32 4.44; C 8.10 0.90 3.41; C 5.89 9.00 2.66; C 6.47 8.66 3.89; C 5.79 7.52 4.39; C 4.86 7.11 3.45; C 4.90 8.00 2.31; C 6.41 4.77 2.87; C 7.27 5.81 2.31; C 8.23 6.10 3.35; C 8.01 5.25 4.42; C 6.89 4.42 4.12; C 0.76 11.09 3.35; C 0.55 10.24 4.42; C -0.57 9.40 4.12; C -1.06 9.76 2.87; C -0.20 10.79 2.31"}}], "denser_layers": "With 7 copies PET-MAD's relaxations left no such layer: two copies came within bonding distance (32 starts). DFT didn't try that count. Beyond 4 in the cell further copies bind over 3.5 eV more weakly than a lone one in rev-vdW-DF2, so those rows are forced packings. A real layer may saturate well before that.", "whether_the_methods_agree_on_further_copies": {"margin_eV": 0.05, "on_each_member's_sign": {"agree": 6, "disagree": 0}, "on_each_pair's_order": {"agree": 12, "disagree": 3}}, "run_times": ["a search for a fragment's layers with the learned potential PET-MAD (176 atoms): 5,930 s on 16 vCPUs (Intel Xeon).", "anneals by molecular dynamics, and relaxations with a learned potential, and not DFT, 6 runs (106 to 156 atoms): 104 to 178 s each on one shared H100.", "relaxations with a learned potential, and not DFT, 6 runs (106 to 156 atoms): 2 to 4 s each on one shared H100.", "rev-vdW-DF2 relaxation of a slab in our DFT code, 25 runs (96 to 156 atoms): 50 to 781 s each on 16 vCPUs (AMD EPYC, Intel Xeon).", "rev-vdW-DF2 single point on a slab in our DFT code, with a search for lower electronic states, 8 runs (96 to 156 atoms): 53 to 1,335 s each on 16 vCPUs (AMD EPYC, Intel Xeon).", "r²SCAN+rVV10 single point on a slab in our DFT code, with a search for lower electronic states, 7 runs (96 to 156 atoms): 141 to 399 s each on 16 vCPUs (AMD EPYC, Intel Xeon).", "optB88-vdW single point on a slab in our DFT code, with a search for lower electronic states, 7 runs (96 to 156 atoms): 53 to 326 s each on 16 vCPUs (AMD EPYC, Intel Xeon).", "RPBE single point on a slab in our DFT code, with a search for lower electronic states, 7 runs (96 to 156 atoms): 48 to 170 s each on 16 vCPUs (AMD EPYC, Intel Xeon)."]}